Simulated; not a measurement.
{"formula": "MgMnF6", "space_group": "R-3", "property": "band gap", "method": {"name": "HSE06, without phonons or spin–orbit coupling", "program": "dft", "known_error": "In our tests on 44 magnetic insulators of 3d metals, HSE06 missed the measured gap, mostly an edge of absorption, by 0.7 eV on average, and was usually too wide."}, "notes": ["Excitations within a partly filled d shell can absorb light far below this gap.", "Coordinates of k are in the reciprocal axes of the conventional cell.", "The remaining notes are on the crystal's structure and ground state.", "r²SCAN+U can choose the wrong magnetic order, or give one to a crystal that really has none."], "caution": "The crystal's structure or ground state is in some doubt; see the notes after the results.", "structure": {"cell": {"a": 4.965, "c": 13.161}, "sites": [["Mg", "3a", 0, 0, 0], ["Mn", "3b", 0, 0, 0.5], ["F", "18f", 0.0182, 0.3919, 0.2462]], "relaxed_in": "r²SCAN+U (U = 1.7 eV on Mn)", "starting_structure": "a calculated one from the Materials Project"}, "values": {"band_gap_eV": 5.19, "gap_type": "direct", "valence_top_at": "zone-boundary point k = (0, 0.5, 1)", "conduction_bottom_at": "zone-boundary point k = (0, 0.5, 1)", "least_direct_gap_eV": 5.19, "sizes_of_the_largest_moments_within_atomic_spheres_μB": {"Mn": 2.52}}, "ground_state": {"method": "r²SCAN+U", "program": "dft", "energy_above_hull_meV_per_atom": 0, "band_gap_eV": 3.56, "magnetic_order": "ferromagnetic", "kind_of_order_is_decided_in_this_method": false}, "notes_on_the_results": {"notes": ["Both edges belong to the majority spin.", "The remaining notes are on the crystal's structure and ground state.", "The magnetic order is undecided, since the lowest states are too close to rank with confidence.", "The gap depends on the order: in r²SCAN+U and on the same k-points, another state, with opposed spins and no net moment, has a gap that is 0.13 eV wider."]}, "run_times": {"this_property": ["HSE06 single point (8 atoms, 4×4×4 k-mesh, spin-polarised): 7 s on 16 vCPUs (AMD EPYC)."]}}